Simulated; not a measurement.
{"material": "amorphous SiO₂/largely crystalline HfO₂ with an oxide layer of 75% Ti and 25% Te", "family": "dipole layers between amorphous silica and largely crystalline hafnia", "design": {"dopant": "Ti", "codopant": "Te", "share": 25}, "added_cations_1e14_per_cm2": {"Te": 1.81, "Ti": 5.44}, "method": "Learned potentials made this structure. NEP89 quenched the two films, and PET-MAD relaxed them, and then, with every mass set to 25 u, melted the middle of the stack at 5000 K, held it at 3200 K for 4.5 ps, cooled it to 1400 K in 9 ps and then to 100 K, and relaxed it. r²SCAN at 500 eV (PAW, Γ point, dipole correction) then relaxed it for up to 12 steps, towards 0.12 eV/Å. Atoms tagged 0 stayed where the potentials put them, and those tagged 2 moved as one body. The undoped stacks' and crystalline oxides' values were calculated beforehand in the DFT code, with the same PAW files. A threshold shift is the vacuum step of a blank, which is the same stack with a layer of HfO₂, less this stack's.", "check_against_measurements": "This method missed its check: for six elements, differences between mean shifts were 0.32 V off, where 0.25 was allowed and predicting no change gives 0.44. That supports a large change's direction, and not its size. The other quantities are unchecked. No measured shift was compared for Te. Measured with Ti alone, in other stacks: about +0.25 V for 1 nm of its oxide (Maeng et al., Applied Physics Letters 96, 082905, 2010).", "limits": "There is no silicon channel, gate metal or fixed charge, and the layer was put at the interface by hand. The potentials have no explicit long-range electrostatics. PET-MAD's energies favour large dipoles more than r²SCAN's do, so it probably exaggerates differences between layers. The slab's free faces can set its gap. The melt's height is fixed by an assumed volume for each oxide, which the added thickness mostly repeats.", "note": "This is one small glass. Its step scatters from glass to glass by 0.6 to 1.2 V, depending on the layer, so only the mean of many is a prediction. A state's shares are as the DFT code divides it among the atoms, and another division would give other shares.", "zero_of_the_shifts": "The blank only adds HfO₂ to HfO₂, which should shift nothing, yet its vacuum step lies 0.26 ± 0.05 V from that of the stack with no layer, for an unknown cause. So the zero of these shifts is unsure by about that much, and those from the blank were mostly more negative than the measured ones.", "threshold_shift_of_all_cells_V": {"mean": -0.373, "standard_error": 0.063, "cells": 126, "mean_from_the_stack_with_no_layer": -0.104}, "r2SCAN": {"vacuum_step_hafnia_less_silica_eV": -1.266, "slab_gap_eV": 2.956, "highest_filled_state_shares": {"O": 0.93, "Si": 0.01, "Hf": 0.05, "Ti": 0.0, "Te": 0.0}, "lowest_empty_state_shares": {"O": 0.21, "Si": 0.0, "Hf": 0.05, "Ti": 0.74, "Te": 0.0}, "threshold_shift_V": -0.737, "largest_force_left_eV_per_angstrom": 0.119, "dopants": {"Te": {"effective_coordination_number": 2.91, "oxygen_bond_angstrom": 1.897, "share_of_its_oxygens_on_Si": 0.33, "share_of_its_oxygens_on_Hf": 0.5}, "Ti": {"effective_coordination_number": 4.43, "oxygen_bond_angstrom": 1.882, "share_of_its_oxygens_on_Si": 0.32, "share_of_its_oxygens_on_Hf": 0.6}}, "Si_O_Si_bridges": 42, "oxygens_on_one_Si": 12, "O_O_bonds": 0}, "structure_from_the_learned_potentials": {"cell_angstrom": [10.5, 10.5, 30.0], "elements": "O O Si O Si Si Si O O O O Si O O O O O O O Si O Si O Si O Si Si O O Si O Si O O O O O Si O O Si O Si Si O O Si O O O O Si Si O O O Si O Si O O O O O O O O Si O Si Si O Hf O O Hf O Hf O O Hf O Hf O O O O O Hf Hf O O Hf O O O O Hf O O Hf O O O O O O O Hf Hf O O O O Hf O Hf O Hf Hf O O Hf Hf Hf O O Hf O O Hf O Hf O O O O Hf O Hf O O O O O Ti O O O Te Te Ti O O O Ti Ti O O O O O O Ti O Ti O O", "tags": "011100011011011010010101011011011011110001000101111110110001100010011101221111111222212112211211212112111122122121222221122211212222211122112121111111111111111111111111", "positions_angstrom": [[1.367, 3.552, 9.314], [0.888, 4.88, 11.509], [7.137, 4.525, 9.766], [8.263, 3.459, 10.329], [2.68, 0.043, 7.518], [1.785, 3.06, 7.817], [7.221, 2.867, 6.202], [4.369, 7.877, 13.718], [8.675, 9.1, 11.223], [1.906, 1.447, 7.75], [8.874, 5.454, 12.397], [3.89, 7.638, 12.192], [5.672, 4.278, 8.906], [8.266, 4.921, 17.444], [4.691, 4.364, 13.098], [3.459, 10.0, 8.864], [1.708, 8.7, 14.309], [0.466, 3.497, 6.892], [2.461, 7.602, 8.844], [2.097, 8.01, 17.212], [6.526, 1.433, 5.801], [10.35, 5.992, 12.073], [8.234, 2.994, 7.554], [7.465, 10.11, 10.882], [9.153, 5.465, 6.824], [4.807, 4.949, 11.603], [0.753, 9.876, 13.731], [6.089, 9.77, 7.035], [7.885, 1.13, 11.156], [4.619, 8.545, 15.186], [8.081, 5.749, 9.143], [10.236, 8.774, 10.968], [2.026, 2.539, 11.67], [5.876, 3.805, 6.415], [3.408, 8.342, 16.244], [10.339, 7.169, 10.976], [6.33, 4.699, 11.158], [1.968, 3.905, 10.782], [10.291, 7.312, 8.138], [7.688, 7.738, 7.613], [4.943, 3.433, 7.726], [9.464, 4.794, 15.184], [8.811, 6.591, 7.945], [9.366, 3.856, 6.672], [3.839, 0.305, 6.371], [3.788, 8.73, 11.006], [5.399, 0.698, 6.767], [5.053, 10.024, 14.639], [7.711, 3.124, 13.043], [2.513, 5.963, 14.723], [2.393, 7.082, 12.381], [0.968, 2.25, 12.85], [8.44, 2.555, 11.687], [5.242, 8.067, 8.825], [5.268, 1.606, 13.236], [3.243, 4.586, 19.199], [3.756, 8.474, 9.396], [8.5, 3.417, 5.283], [6.584, 8.789, 8.202], [7.476, 0.316, 14.155], [6.412, 1.65, 18.686], [1.533, 9.385, 7.222], [3.312, 3.668, 7.515], [7.314, 9.8, 9.251], [6.25, 9.888, 12.011], [0.505, 9.265, 9.615], [5.182, 1.82, 7.958], [1.737, 7.118, 13.866], [9.986, 2.292, 12.194], [5.988, 0.179, 13.457], [1.046, 8.33, 8.401], [0.454, 9.487, 12.211], [8.479, 9.62, 23.183], [4.981, 0.555, 24.71], [6.85, 5.503, 14.855], [10.147, 8.064, 20.49], [8.876, 2.404, 17.616], [6.739, 2.653, 20.704], [5.008, 1.573, 20.998], [4.806, 6.815, 20.349], [10.222, 2.446, 20.636], [10.226, 5.487, 22.901], [1.474, 4.368, 23.187], [3.229, 0.232, 22.898], [3.227, 5.479, 22.892], [10.0, 10.03, 14.76], [10.229, 0.237, 22.89], [1.401, 9.311, 20.836], [1.734, 0.37, 18.923], [6.728, 6.955, 24.283], [1.476, 0.554, 24.711], [4.997, 9.288, 21.078], [6.792, 6.352, 16.718], [1.474, 2.996, 24.661], [6.813, 6.638, 18.89], [9.481, 8.826, 18.835], [4.973, 2.997, 24.665], [4.997, 0.242, 19.513], [3.226, 2.953, 22.705], [4.84, 6.55, 11.544], [8.476, 10.483, 18.974], [8.476, 5.807, 24.717], [1.614, 4.18, 21.072], [10.297, 6.281, 18.698], [3.47, 1.578, 18.939], [8.434, 9.342, 21.04], [10.227, 8.21, 22.704], [6.727, 8.208, 22.7], [6.743, 8.03, 20.503], [10.228, 6.957, 24.289], [4.978, 5.806, 24.706], [4.992, 4.154, 20.99], [10.229, 2.961, 22.703], [5.49, 4.899, 17.441], [3.228, 6.952, 24.28], [3.228, 8.205, 22.696], [10.229, 1.704, 24.285], [6.729, 0.236, 22.893], [6.729, 1.702, 24.288], [3.1, 8.068, 20.456], [8.327, 1.485, 20.563], [8.479, 0.554, 24.711], [1.478, 9.619, 23.182], [3.228, 1.702, 24.289], [8.612, 5.261, 19.499], [1.395, 9.393, 17.601], [8.477, 8.249, 24.656], [3.252, 2.883, 20.547], [4.977, 8.247, 24.654], [8.48, 2.996, 24.659], [4.977, 4.364, 23.186], [6.729, 5.483, 22.895], [8.478, 4.371, 23.188], [10.29, 0.807, 19.353], [6.782, 4.131, 19.347], [10.377, 3.995, 19.366], [1.48, 8.247, 24.655], [4.979, 9.618, 23.182], [8.501, 3.986, 21.119], [6.951, 3.204, 17.435], [1.48, 5.806, 24.712], [0.931, 4.212, 16.687], [6.723, 2.957, 22.708], [1.385, 6.728, 20.741], [8.246, 10.408, 16.851], [9.969, 6.038, 16.688], [3.667, 3.243, 15.331], [2.54, 7.124, 18.549], [3.428, 9.552, 19.137], [8.253, 9.431, 15.289], [10.374, 2.5, 16.425], [8.181, 4.718, 13.935], [3.495, 4.464, 10.74], [1.624, 1.662, 20.709], [0.97, 7.068, 16.426], [5.092, 5.269, 19.357], [1.425, 5.34, 19.547], [1.176, 3.405, 13.996], [6.452, 2.841, 15.589], [8.674, 7.236, 16.439], [1.224, 1.646, 17.349], [5.909, 7.973, 15.973], [6.608, 9.494, 19.106], [2.201, 4.252, 15.216], [1.35, 0.877, 13.644], [5.185, 3.08, 14.29], [0.236, 6.635, 13.538], [8.527, 6.79, 20.796]]}, "structure_after_r2SCAN": {"cell_angstrom": [10.5, 10.5, 30.0], "elements": "O O Si O Si Si Si O O O O Si O O O O O O O Si O Si O Si O Si Si O O Si O Si O O O O O Si O O Si O Si Si O O Si O O O O Si Si O O O Si O Si O O O O O O O O Si O Si Si O Hf O O Hf O Hf O O Hf O Hf O O O O O Hf Hf O O Hf O O O O Hf O O Hf O O O O O O O Hf Hf O O O O Hf O Hf O Hf Hf O O Hf Hf Hf O O Hf O O Hf O Hf O O O O Hf O Hf O O O O O Ti O O O Te Te Ti O O O Ti Ti O O O O O O Ti O Ti O O", "tags": "011100011011011010010101011011011011110001000101111110110001100010011101221111111222212112211211212112111122122121222221122211212222211122112121111111111111111111111111", "positions_angstrom": [[1.367, 3.552, 9.314], [0.98, 4.813, 11.522], [7.176, 4.485, 9.741], [8.31, 3.391, 10.242], [2.68, 0.043, 7.518], [1.785, 3.06, 7.817], [7.221, 2.867, 6.202], [4.566, 7.73, 13.602], [8.684, 8.972, 11.186], [1.906, 1.447, 7.75], [8.936, 5.421, 12.264], [3.957, 7.559, 12.12], [5.672, 4.278, 8.906], [8.33, 4.777, 17.204], [4.678, 4.322, 13.008], [3.459, 10.0, 8.864], [1.807, 8.627, 14.241], [0.466, 3.497, 6.892], [2.461, 7.602, 8.844], [2.172, 7.825, 16.994], [6.526, 1.433, 5.801], [10.432, 5.942, 12.014], [8.234, 2.994, 7.554], [7.509, 10.031, 10.863], [9.153, 5.465, 6.824], [4.85, 4.895, 11.512], [0.857, 9.81, 13.676], [6.089, 9.77, 7.035], [7.993, 1.03, 11.11], [4.732, 8.436, 15.055], [8.081, 5.749, 9.143], [10.258, 8.705, 10.946], [2.16, 2.468, 11.579], [5.876, 3.805, 6.415], [3.534, 8.107, 16.087], [10.444, 7.11, 10.91], [6.397, 4.618, 11.155], [2.039, 3.862, 10.748], [10.291, 7.312, 8.138], [7.688, 7.738, 7.613], [4.943, 3.433, 7.726], [9.531, 4.67, 14.985], [8.811, 6.591, 7.945], [9.366, 3.856, 6.672], [3.839, 0.305, 6.371], [3.799, 8.712, 11.002], [5.399, 0.698, 6.767], [5.017, 9.956, 14.529], [7.858, 3.014, 12.93], [2.636, 5.833, 14.6], [2.471, 7.006, 12.353], [1.083, 2.144, 12.727], [8.564, 2.46, 11.57], [5.242, 8.067, 8.825], [5.312, 1.531, 13.104], [3.302, 4.37, 18.936], [3.756, 8.474, 9.396], [8.5, 3.417, 5.283], [6.584, 8.789, 8.202], [7.482, 0.199, 14.091], [6.467, 1.485, 18.426], [1.533, 9.385, 7.222], [3.312, 3.668, 7.515], [7.314, 9.8, 9.251], [6.279, 9.81, 11.949], [0.505, 9.265, 9.615], [5.182, 1.82, 7.958], [1.803, 7.025, 13.84], [10.12, 2.184, 12.033], [6.001, 0.101, 13.382], [1.046, 8.33, 8.401], [0.461, 9.402, 12.192], [8.552, 9.368, 22.916], [5.054, 0.303, 24.444], [6.875, 5.425, 14.672], [10.243, 7.812, 20.24], [8.95, 2.262, 17.353], [6.811, 2.432, 20.434], [5.078, 1.341, 20.738], [4.86, 6.597, 20.078], [10.3, 2.233, 20.371], [10.3, 5.236, 22.635], [1.548, 4.117, 22.92], [3.302, -0.02, 22.632], [3.3, 5.227, 22.626], [10.094, 10.046, 14.684], [10.302, -0.015, 22.624], [1.465, 9.067, 20.587], [1.81, 0.196, 18.624], [6.802, 6.703, 24.017], [1.55, 0.302, 24.445], [5.065, 9.056, 20.807], [6.866, 6.245, 16.53], [1.547, 2.744, 24.395], [6.904, 6.463, 18.666], [9.618, 8.626, 18.596], [5.047, 2.745, 24.399], [5.07, 0.035, 19.241], [3.3, 2.701, 22.438], [4.866, 6.492, 11.373], [8.576, 10.247, 18.762], [8.549, 5.556, 24.451], [1.677, 3.925, 20.806], [10.366, 6.095, 18.467], [3.554, 1.391, 18.656], [8.513, 9.108, 20.772], [10.3, 7.959, 22.438], [6.801, 7.957, 22.434], [6.821, 7.828, 20.259], [10.302, 6.706, 24.023], [5.051, 5.554, 24.44], [5.064, 3.92, 20.721], [10.302, 2.709, 22.437], [5.558, 4.756, 17.21], [3.302, 6.7, 24.013], [3.301, 7.953, 22.43], [10.303, 1.452, 24.018], [6.803, -0.016, 22.627], [6.802, 1.45, 24.022], [3.175, 7.872, 20.206], [8.402, 1.262, 20.312], [8.552, 0.302, 24.444], [1.551, 9.367, 22.916], [3.302, 1.45, 24.023], [8.683, 5.059, 19.263], [1.48, 9.223, 17.32], [8.551, 7.997, 24.39], [3.326, 2.648, 20.282], [5.05, 7.995, 24.388], [8.553, 2.744, 24.392], [5.051, 4.112, 22.92], [6.802, 5.232, 22.628], [8.552, 4.119, 22.922], [10.372, 0.641, 19.053], [6.86, 3.947, 19.1], [10.448, 3.793, 19.107], [1.553, 7.996, 24.389], [5.052, 9.366, 22.916], [8.577, 3.748, 20.848], [7.037, 3.034, 17.202], [1.553, 5.555, 24.446], [0.983, 4.051, 16.517], [6.796, 2.705, 22.441], [1.471, 6.476, 20.509], [8.279, 10.203, 16.669], [10.018, 5.885, 16.467], [3.715, 3.082, 15.246], [2.585, 6.935, 18.323], [3.485, 9.364, 18.896], [8.371, 9.292, 15.085], [10.443, 2.346, 16.176], [8.216, 4.64, 13.763], [3.554, 4.412, 10.635], [1.706, 1.43, 20.436], [1.049, 6.906, 16.176], [5.144, 5.057, 19.102], [1.494, 5.115, 19.3], [1.256, 3.296, 13.881], [6.525, 2.754, 15.355], [8.748, 7.109, 16.237], [1.305, 1.479, 17.049], [6.067, 7.954, 15.835], [6.691, 9.299, 18.874], [2.282, 4.138, 15.101], [1.499, 0.786, 13.524], [5.188, 2.999, 14.159], [0.296, 6.575, 13.484], [8.605, 6.563, 20.565]]}, "run_times": ["melt and quench of 2 cells with the learned potential PET-MAD, 64 runs (168 atoms): 2,744 to 5,994 s each on 4 vCPUs (AMD EPYC, Intel Xeon).", "r²SCAN relaxation, 128 runs (168 atoms): 97 to 1,153 s each on 16 vCPUs (AMD EPYC, Intel Xeon).", "HSE06 single point, 4 runs (168 atoms): 422 to 689 s each on 16 vCPUs (AMD EPYC, Intel Xeon)."]}